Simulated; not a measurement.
{"subject": "Diffusion of Ga along the Σ11 (113)[1-10] symmetric tilt boundary of Al (fcc)", "series": ["Solutes and the host's own atoms diffusing along the Σ11 (113)[1-10] symmetric tilt boundary of Al (fcc), in which the moving element changes", "Diffusion of Ga along grain boundaries of Al (fcc), in which the boundary changes", "Diffusion of Ga along the Σ11 (113)[1-10] symmetric tilt boundary of metals, in which the host changes"], "method": "Plane-wave PAW r²SCAN, at a cutoff of 360 eV, with no spin–orbit coupling, zero-point energy, tunnelling or entropy. The periodic cell has 154 sites and one defect, 9.4 Å from its images. Its size is fixed, as are the atoms at its second boundary, 13.4 Å away. The perfect crystal's cell has 108 sites, and meshes that are about as dense. A learned potential proposed the defect's forms and the hops between them, some of several atoms at once, within about 4.5 Å of the boundary. An optimiser of ours then relaxed on r²SCAN's forces the forms that might be lowest, and the forms and saddles of the lowest routes, aiming at 0.03 eV/Å, on 4 k-points and with a Gaussian smearing of 0.25 eV. Those runs had no spin. It passed by those of the host's hops that the potential, corrected by the case's DFT results, put about 0.3 eV or more under their route's top. Hops in which atoms pass from site to site in a ring round the cell were left out. Each relaxed hop was traced from end to end, in steps that move no atom by more than about 1 Å, so a short one may have no points but its ends and its top. No frequencies were calculated. Each energy is a single point on 24 k-points, with a search for lower electronic states, extrapolated from a smearing of 0.15 eV. There the program solves a few k-points and interpolates to the rest, and the search's trials take a coarser mesh. The other methods are such single points on r²SCAN's deciding structures, on 24 k-points, scaled to their own volume of Al: PBEsol (300 eV, lengths × 1.0048) and RPBE (300 eV, lengths × 1.0177). Lengths, charges and moments are r²SCAN's. A route is a chain of hops that carries Ga on without end, at least partly along the named direction, and its migration barrier is its highest point over that defect's lowest form. A guest and its vacancy or extra atom travel together, within about half the cell's width, so routes on which they part are left out. Each activation energy counts from the lowest state in its own cell, so where the boundary binds the mover it can have a higher one than the crystal and still carry more. An activation energy adds the cost of forming that defect from the lowest state of Ga in the same cell, with the host's atoms taken from or given to the perfect crystal.", "known_errors": "In random cases without a gap, a second search, twice as hard and on another potential, changed the easiest direction's value by 0.03 eV on average (2% of the mean value), and by over 0.1 eV in 4 of 32, and the other direction's by 0.02 eV on average (1% of the mean value), and by over 0.1 eV in 3 of 32. In tests, mostly of metals' grain boundaries, a new search in a cell of about twice the area changed the easiest direction's value by 0.15 eV on average (8% of the mean value), and by over 0.1 eV in 7 of 12, and the other direction's by 0.13 eV on average (6% of the mean value), and by over 0.1 eV in 3 of 11. One ordered boundary or interface at 0 K isn't a real one, which is more disordered and has many routes.", "lab_check": "This sort missed its lab check, of activation energies in metals. Differences between guests in one metal were off by 0.41 eV, or 148% of their measured size. Differences between metals' self-diffusion were off by 0.50 eV, or 54% of their measured size. Most guests' measurements are of the triple product, which includes segregation, and were compared with the route's top over the guest in the perfect crystal. The median of three of our higher-energy boundaries stood for a polycrystal. Each was taken in its easiest direction, though a real polycrystal needs the harder ones too.", "clean_boundary": {"method": "r²SCAN", "crystal": "fcc", "sigma": 11, "disorientation_deg": 50.48, "energy_J_m2": 0.238, "excess_volume_A": 0.19, "work_of_separation_J_m2": 1.95, "roomiest_hole_radius_A": 2.15, "roomiest_hole_radius_in_the_bulk_A": 2.0, "repeat_in_coincidence_cells": 1, "found_by": "A search of 2,033 trials on interatomic potentials, ranked by the learned PET-MAD, varied the grains' slide, the boundary's number of atoms and its repeat, at the crystal's composition. r²SCAN relaxed the lowest candidates, and this is the lowest of those that ended soundly, or the simplest that ties with it."}, "doubts": ["Some of these results are doubtful; see the notes after them."], "in_the_perfect_crystal": [{"defect": "Ga on a site", "searched": {"PET-MAD": {"starts": 5, "forms": 1}, "r²SCAN": {"forms": 1}}, "forms": [{"form": "A", "Ga": {"neighbours_A": {"Al": [2.83, 2.83, 2.83, 2.83, 2.83, 2.83, 2.83, 2.83, 2.83, 2.83, 2.83, 2.84]}, "next_atom_beyond_those_A": 3.99, "Voronoi_volume_A3": 16.1, "from_the_nearest_Al_site_A": 0.0}, "over_the_lowest_form_eV": {"r²SCAN": 0.0}}], "lowest_form_over_the_lowest_state_of_Ga_here_eV": {"r²SCAN": 0.0, "PBEsol": 0.0, "RPBE": 0.0}}, {"defect": "Ga in place of Al, with one Al vacancy", "searched": {"PET-MAD": {"starts": 20, "forms": 8, "paths": 22}, "r²SCAN": {"forms": 4, "paths": 3, "further_tops_looked_at": 3}}, "forms": [{"form": "A", "Ga": {"neighbours_A": {"Al": [2.76, 2.76, 2.77, 2.77, 2.83, 2.84, 2.87, 2.87, 2.87, 2.87, 2.9]}, "next_atom_beyond_those_A": 3.9, "Voronoi_volume_A3": 17.3, "from_the_nearest_Al_site_A": 0.1}, "emptiest_Al_site_before_it_was_emptied": {"neighbours_A": {"Al": [2.82, 2.82, 2.82, 2.82, 2.82, 2.82, 2.82, 2.82, 2.82, 2.82, 2.82, 2.82]}, "next_atom_beyond_those_A": 3.99, "Voronoi_volume_A3": 15.9}, "nearest_atom_to_that_site_now_A": 2.73, "Ga_to_that_A": 2.73, "over_the_lowest_form_eV": {"r²SCAN": 0.0}}, {"form": "B", "Ga": {"neighbours_A": {"Al": [2.83, 2.83, 2.83, 2.83, 2.83, 2.83, 2.83, 2.83, 2.85, 2.85, 2.85, 2.85]}, "next_atom_beyond_those_A": 3.99, "Voronoi_volume_A3": 16.2, "from_the_nearest_Al_site_A": 0.0}, "emptiest_Al_site_before_it_was_emptied": {"neighbours_A": {"Al": [2.82, 2.82, 2.82, 2.82, 2.82, 2.82, 2.82, 2.82, 2.82, 2.82, 2.82, 2.82]}, "next_atom_beyond_those_A": 3.99, "Voronoi_volume_A3": 15.9}, "nearest_atom_to_that_site_now_A": 2.78, "Ga_to_that_A": 8.47, "over_the_lowest_form_eV": {"r²SCAN": 0.09}}, {"form": "C", "Ga": {"neighbours_A": {"Al": [2.82, 2.83, 2.83, 2.83, 2.83, 2.83, 2.83, 2.83, 2.84, 2.84, 2.85, 2.86]}, "next_atom_beyond_those_A": 3.99, "Voronoi_volume_A3": 16.1, "from_the_nearest_Al_site_A": 0.0}, "emptiest_Al_site_before_it_was_emptied": {"neighbours_A": {"Al": [2.82, 2.82, 2.82, 2.82, 2.82, 2.82, 2.82, 2.82, 2.82, 2.82, 2.82, 2.82]}, "next_atom_beyond_those_A": 3.99, "Voronoi_volume_A3": 15.9}, "nearest_atom_to_that_site_now_A": 2.77, "Ga_to_that_A": 4.89, "over_the_lowest_form_eV": {"r²SCAN": 0.09}}], "lowest_form_over_the_lowest_state_of_Ga_here_eV": {"r²SCAN": 0.64, "PBEsol": 0.69, "RPBE": 0.56}, "main_hops": [{"hop": 1, "between_forms": ["A", "A"], "atoms_that_move_A": [["Ga", 2.63]], "Ga_at_the_top": {"neighbours_A": {"Al": [2.56, 2.56, 2.56, 2.56]}, "next_atom_beyond_those_A": 3.09, "Voronoi_volume_A3": 19.9}, "top_over_its_two_ends_eV": {"r²SCAN": [0.45, 0.45]}, "top_over_the_lowest_form_eV": {"r²SCAN": 0.45}}, {"hop": 2, "between_forms": ["A", "C"], "atoms_that_move_A": [["Al", 2.72]], "Al_at_the_top": {"neighbours_A": {"Al": [2.58, 2.58, 2.59, 2.59, 3.04, 3.05, 3.07, 3.07]}, "next_atom_beyond_those_A": 3.68, "Voronoi_volume_A3": 19.9}, "top_over_its_two_ends_eV": {"r²SCAN": [0.78, 0.68]}, "top_over_the_lowest_form_eV": {"r²SCAN": 0.78}}], "lowest_route_in_any_direction": {"hops_in_a_repeat": 7, "repeat_A": 2.83, "highest_hop": 2, "migration_barrier_eV": {"r²SCAN": 0.78, "PBEsol": 0.63, "RPBE": 0.61}}}, {"defect": "Ga as an interstitial, or on a site beside an interstitial Al atom", "not_calculated": "The learned potential put this defect's forms, and any routes that it found, over 1 eV above another's."}], "at_the_boundary": [{"defect": "Ga on a site", "searched": {"PET-MAD": {"starts": 20, "forms": 4}, "r²SCAN": {"forms": 4}}, "forms": [{"form": "A", "Ga": {"height_A": 1.34, "neighbours_A": {"Al": [2.64, 2.79, 2.8, 2.8, 2.81, 2.81, 2.83, 2.83, 2.88, 2.92, 2.93]}, "next_atom_beyond_those_A": 3.87, "Voronoi_volume_A3": 16.6, "from_the_nearest_Al_site_A": 0.01}, "over_the_lowest_form_eV": {"r²SCAN": 0.0}}, {"form": "B", "Ga": {"height_A": 0.01, "neighbours_A": {"Al": [2.82, 2.83, 2.85, 2.85, 2.87, 2.87, 2.88, 2.88, 2.92, 2.92, 2.93, 2.94]}, "next_atom_beyond_those_A": 3.99, "Voronoi_volume_A3": 17.1, "from_the_nearest_Al_site_A": 0.03}, "over_the_lowest_form_eV": {"r²SCAN": 0.09}}], "lowest_form_over_the_lowest_state_of_Ga_here_eV": {"r²SCAN": 0.0, "PBEsol": 0.0, "RPBE": 0.0}}, {"defect": "Ga in place of Al, with one Al vacancy", "searched": {"PET-MAD": {"starts": 103, "forms": 76, "paths": 296}, "r²SCAN": {"forms": 15, "paths": 11, "further_tops_looked_at": 25}}, "forms": [{"form": "A", "Ga": {"height_A": 1.35, "neighbours_A": {"Al": [2.62, 2.72, 2.73, 2.79, 2.83, 2.83, 2.88, 2.88, 2.9, 2.96]}, "next_atom_beyond_those_A": 3.75, "Voronoi_volume_A3": 17.9, "from_the_nearest_Al_site_A": 0.08}, "emptiest_Al_site_before_it_was_emptied": {"height_A": 1.34, "neighbours_A": {"Al": [2.67, 2.79, 2.8, 2.8, 2.8, 2.8, 2.82, 2.82, 2.87, 2.9, 2.9]}, "next_atom_beyond_those_A": 3.89, "Voronoi_volume_A3": 16.5}, "nearest_atom_to_that_site_now_A": 2.51, "Ga_to_that_A": 2.75, "over_the_lowest_form_eV": {"r²SCAN": 0.0}}, {"form": "B", "Ga": {"height_A": 1.42, "neighbours_A": {"Al": [2.68, 2.73, 2.73, 2.74, 2.74, 2.8, 2.87, 2.92, 2.93, 2.97]}, "next_atom_beyond_those_A": 3.85, "Voronoi_volume_A3": 17.6, "from_the_nearest_Al_site_A": 0.1}, "emptiest_Al_site_before_it_was_emptied": {"height_A": 3.72, "neighbours_A": {"Al": [2.8, 2.8, 2.81, 2.82, 2.82, 2.82, 2.82, 2.82, 2.82, 2.84, 2.84, 2.85]}, "next_atom_beyond_those_A": 3.98, "Voronoi_volume_A3": 15.9}, "nearest_atom_to_that_site_now_A": 2.7, "Ga_to_that_A": 2.7, "over_the_lowest_form_eV": {"r²SCAN": 0.06}}, {"form": "C", "Ga": {"height_A": 2.4, "neighbours_A": {"Al": [2.72, 2.75, 2.79, 2.81, 2.83, 2.85, 2.87, 2.88, 2.9, 2.92, 2.93]}, "next_atom_beyond_those_A": 3.91, "Voronoi_volume_A3": 17.5, "from_the_nearest_Al_site_A": 0.11}, "emptiest_Al_site_before_it_was_emptied": {"height_A": 1.34, "neighbours_A": {"Al": [2.67, 2.79, 2.8, 2.8, 2.8, 2.8, 2.82, 2.82, 2.87, 2.9, 2.9]}, "next_atom_beyond_those_A": 3.89, "Voronoi_volume_A3": 16.5}, "nearest_atom_to_that_site_now_A": 2.5, "Ga_to_that_A": 2.69, "over_the_lowest_form_eV": {"r²SCAN": 0.09}}, {"form": "D", "Ga": {"height_A": 2.4, "neighbours_A": {"Al": [2.77, 2.77, 2.8, 2.8, 2.83, 2.84, 2.85, 2.85, 2.91, 2.91, 2.97]}, "next_atom_beyond_those_A": 3.84, "Voronoi_volume_A3": 17.7, "from_the_nearest_Al_site_A": 0.13}, "emptiest_Al_site_before_it_was_emptied": {"height_A": 1.34, "neighbours_A": {"Al": [2.67, 2.79, 2.8, 2.8, 2.8, 2.8, 2.82, 2.82, 2.87, 2.9, 2.9]}, "next_atom_beyond_those_A": 3.89, "Voronoi_volume_A3": 16.5}, "nearest_atom_to_that_site_now_A": 2.5, "Ga_to_that_A": 2.66, "over_the_lowest_form_eV": {"r²SCAN": 0.09}}, {"form": "E", "Ga": {"height_A": 1.3, "neighbours_A": {"Al": [2.62, 2.79, 2.79, 2.8, 2.82, 2.82, 2.84, 2.85, 2.88, 2.91, 2.91]}, "next_atom_beyond_those_A": 3.86, "Voronoi_volume_A3": 16.5, "from_the_nearest_Al_site_A": 0.04}, "emptiest_Al_site_before_it_was_emptied": {"height_A": 1.34, "neighbours_A": {"Al": [2.67, 2.79, 2.8, 2.8, 2.8, 2.8, 2.82, 2.82, 2.87, 2.9, 2.9]}, "next_atom_beyond_those_A": 3.89, "Voronoi_volume_A3": 16.5}, "nearest_atom_to_that_site_now_A": 2.5, "Ga_to_that_A": 3.85, "over_the_lowest_form_eV": {"r²SCAN": 0.1}}, {"form": "F", "Ga": {"height_A": 1.38, "neighbours_A": {"Al": [2.67, 2.73, 2.74, 2.74, 2.81, 2.82, 2.85, 2.88, 2.97, 3.0]}, "next_atom_beyond_those_A": 3.85, "Voronoi_volume_A3": 17.9, "from_the_nearest_Al_site_A": 0.11}, "emptiest_Al_site_before_it_was_emptied": {"height_A": 2.47, "neighbours_A": {"Al": [2.79, 2.8, 2.8, 2.82, 2.82, 2.84, 2.84, 2.84, 2.84, 2.85, 2.87, 2.87]}, "next_atom_beyond_those_A": 3.97, "Voronoi_volume_A3": 16.1}, "nearest_atom_to_that_site_now_A": 2.69, "Ga_to_that_A": 2.69, "over_the_lowest_form_eV": {"r²SCAN": 0.11}}, {"form": "G", "Ga": {"height_A": 2.46, "neighbours_A": {"Al": [2.74, 2.78, 2.79, 2.79, 2.83, 2.84, 2.88, 2.88, 2.89, 2.9, 2.92]}, "next_atom_beyond_those_A": 3.85, "Voronoi_volume_A3": 17.5, "from_the_nearest_Al_site_A": 0.09}, "emptiest_Al_site_before_it_was_emptied": {"height_A": 2.47, "neighbours_A": {"Al": [2.79, 2.8, 2.8, 2.82, 2.82, 2.84, 2.84, 2.84, 2.84, 2.85, 2.87, 2.87]}, "next_atom_beyond_those_A": 3.97, "Voronoi_volume_A3": 16.1}, "nearest_atom_to_that_site_now_A": 2.72, "Ga_to_that_A": 2.74, "over_the_lowest_form_eV": {"r²SCAN": 0.22}}], "lowest_form_over_the_lowest_state_of_Ga_here_eV": {"r²SCAN": 0.58, "PBEsol": 0.65, "RPBE": 0.53}, "main_hops": [{"hop": 1, "between_forms": ["A", "A"], "atoms_that_move_A": [["Ga", 2.68]], "Ga_at_the_top": {"height_A": 1.09, "neighbours_A": {"Al": [2.59, 2.6, 2.68, 2.69, 2.83, 2.92, 3.04, 3.23]}, "next_atom_beyond_those_A": 3.36, "Voronoi_volume_A3": 19.4}, "top_over_its_two_ends_eV": {"r²SCAN": [0.14, 0.14]}, "top_over_the_lowest_form_eV": {"r²SCAN": 0.14}}, {"hop": 2, "between_forms": ["E", "one that isn't listed"], "atoms_that_move_A": [["Al", 2.73]], "Al_at_the_top": {"height_A": 1.05, "neighbours_A": {"Al": [2.62, 2.68, 2.68, 2.69, 2.9, 3.01, 3.12, 3.22], "Ga": [2.73]}, "next_atom_beyond_those_A": 3.65, "Voronoi_volume_A3": 19.5}, "top_over_the_lowest_form_eV": {"r²SCAN": 0.33}}, {"hop": 3, "between_forms": ["E", "A"], "atoms_that_move_A": [["Al", 2.34]], "Al_at_the_top": {"height_A": 0.05, "neighbours_A": {"Al": [2.64, 2.72, 2.75, 2.96, 3.01, 3.1, 3.33], "Ga": [3.1]}, "next_atom_beyond_those_A": 3.43, "Voronoi_volume_A3": 21.1}, "top_over_its_two_ends_eV": {"r²SCAN": [0.29, 0.39]}, "top_over_the_lowest_form_eV": {"r²SCAN": 0.39}}, {"hop": 4, "between_forms": ["C", "F"], "atoms_that_move_A": [["Ga", 2.57]], "Ga_at_the_top": {"height_A": 1.8, "neighbours_A": {"Al": [2.56, 2.56, 2.58, 2.61]}, "next_atom_beyond_those_A": 2.96, "Voronoi_volume_A3": 20.1}, "top_over_its_two_ends_eV": {"r²SCAN": [0.39, 0.37]}, "top_over_the_lowest_form_eV": {"r²SCAN": 0.48}}, {"hop": 5, "between_forms": ["A", "F"], "atoms_that_move_A": [["Al", 2.71]], "Al_at_the_top": {"height_A": 1.79, "neighbours_A": {"Ga": [2.56], "Al": [2.6, 2.62, 2.64]}, "next_atom_beyond_those_A": 2.97, "Voronoi_volume_A3": 20.3}, "top_over_its_two_ends_eV": {"r²SCAN": [0.71, 0.6]}, "top_over_the_lowest_form_eV": {"r²SCAN": 0.71}}, {"hop": 6, "between_forms": ["G", "one that isn't listed"], "atoms_that_move_A": [["Al", 2.65]], "Al_at_the_top": {"height_A": 1.82, "neighbours_A": {"Al": [2.62, 2.62, 2.63, 2.64]}, "next_atom_beyond_those_A": 2.99, "Voronoi_volume_A3": 19.7}, "top_over_the_lowest_form_eV": {"r²SCAN": 0.75}}, {"hop": 7, "between_forms": ["one that isn't listed", "one that isn't listed"], "atoms_that_move_A": [["Al", 2.7]], "Al_at_the_top": {"height_A": 1.8, "neighbours_A": {"Al": [2.59, 2.6, 2.6, 2.63]}, "next_atom_beyond_those_A": 2.98, "Voronoi_volume_A3": 20.1}, "top_over_the_lowest_form_eV": {"r²SCAN": 0.78}}, {"hop": 8, "between_forms": ["C", "G"], "atoms_that_move_A": [["Al", 2.7]], "Al_at_the_top": {"height_A": 1.79, "neighbours_A": {"Ga": [2.57], "Al": [2.61, 2.61, 2.64]}, "next_atom_beyond_those_A": 2.97, "Voronoi_volume_A3": 20.2}, "top_over_its_two_ends_eV": {"r²SCAN": [0.71, 0.57]}, "top_over_the_lowest_form_eV": {"r²SCAN": 0.79}}], "lowest_route_along_[1-10]": {"hops_in_a_repeat": 5, "repeat_A": {"[1-10]": 2.82, "[33-2]": 0.0}, "highest_hop": 3, "migration_barrier_eV": {"r²SCAN": 0.39, "PBEsol": 0.24, "RPBE": 0.24}}, "lowest_route_along_[33-2]": {"hops_in_a_repeat": 9, "repeat_A": {"[1-10]": 1.41, "[33-2]": 4.68}, "highest_hop": 8, "migration_barrier_eV": {"r²SCAN": 0.79, "PBEsol": 0.61, "RPBE": 0.6}}}, {"defect": "Ga as an interstitial, or on a site beside an interstitial Al atom", "searched": {"PET-MAD": {"starts": 122, "forms": 36, "paths": 778}, "r²SCAN": {"forms": 5, "paths": 10, "further_tops_looked_at": 31}}, "forms": [{"form": "A", "Ga": {"height_A": 0.02, "neighbours_A": {"Al": [2.46, 2.46, 2.46, 2.47, 2.48, 2.48, 2.73, 2.77, 3.13]}, "next_atom_beyond_those_A": 3.94, "Voronoi_volume_A3": 13.3, "from_the_nearest_Al_site_A": 2.12}, "over_the_lowest_form_eV": {"r²SCAN": 0.0}}, {"form": "B", "Ga": {"height_A": 0.03, "neighbours_A": {"Al": [2.42, 2.53, 2.53, 2.64, 2.75, 2.78, 2.84, 2.86]}, "next_atom_beyond_those_A": 3.23, "Voronoi_volume_A3": 15.9, "from_the_nearest_Al_site_A": 0.65}, "Al_atom_farthest_off_a_site": {"height_A": 0.01, "neighbours_A": {"Ga": [2.42], "Al": [2.48, 2.49, 2.5, 2.58, 2.58, 2.69, 2.7]}, "next_atom_beyond_those_A": 3.43, "Voronoi_volume_A3": 13.9, "from_the_nearest_Al_site_A": 1.78}, "Ga_to_that_A": 2.42, "host_atoms_well_off_their_sites": 1, "over_the_lowest_form_eV": {"r²SCAN": 0.35}}, {"form": "C", "Ga": {"height_A": 1.19, "neighbours_A": {"Al": [2.42, 2.42, 2.66, 2.69, 2.72, 2.73, 2.78, 2.81]}, "next_atom_beyond_those_A": 3.27, "Voronoi_volume_A3": 15.4, "from_the_nearest_Al_site_A": 0.77}, "Al_atom_farthest_off_a_site": {"height_A": 1.01, "neighbours_A": {"Al": [2.49, 2.49, 2.7, 2.71, 2.75, 2.76, 2.81, 2.9, 2.97, 2.99, 3.08]}, "next_atom_beyond_those_A": 3.85, "Voronoi_volume_A3": 15.4, "from_the_nearest_Al_site_A": 1.36}, "Ga_to_that_A": 4.91, "host_atoms_well_off_their_sites": 3, "over_the_lowest_form_eV": {"r²SCAN": 0.4}}], "lowest_form_over_the_lowest_state_of_Ga_here_eV": {"r²SCAN": 1.49, "PBEsol": 1.31, "RPBE": 1.32}, "main_hops": [{"hop": 1, "between_forms": ["B", "B"], "atoms_that_move_A": [["Ga", 2.14], ["Al", 1.72], ["Al", 1.72]], "Ga_at_the_top": {"height_A": 0.01, "neighbours_A": {"Al": [2.43, 2.43, 2.47, 2.48, 2.63, 2.64]}, "next_atom_beyond_those_A": 3.56, "Voronoi_volume_A3": 16.2}, "top_over_its_two_ends_eV": {"r²SCAN": [0.24, 0.24]}, "top_over_the_lowest_form_eV": {"r²SCAN": 0.59}}, {"hop": 2, "between_forms": ["C", "B"], "atoms_that_move_A": [["Ga", 1.97], ["Al", 1.58], ["Al", 1.57], ["Al", 1.34], ["Al", 1.14]], "Ga_at_the_top": {"height_A": 0.78, "neighbours_A": {"Al": [2.41, 2.42, 2.52, 2.57, 2.64, 2.72, 2.85, 3.01, 3.04]}, "next_atom_beyond_those_A": 3.66, "Voronoi_volume_A3": 15.2}, "top_over_its_two_ends_eV": {"r²SCAN": [0.24, 0.29]}, "top_over_the_lowest_form_eV": {"r²SCAN": 0.64}}, {"hop": 3, "between_forms": ["A", "B"], "atoms_that_move_A": [["Ga", 2.39], ["Al", 1.97]], "Ga_at_the_top": {"height_A": 0.01, "neighbours_A": {"Al": [2.36, 2.36, 2.65, 2.67, 2.79, 2.8, 2.84, 2.86, 2.97, 2.98]}, "next_atom_beyond_those_A": 3.74, "Voronoi_volume_A3": 15.2}, "top_over_its_two_ends_eV": {"r²SCAN": [0.8, 0.44]}, "top_over_the_lowest_form_eV": {"r²SCAN": 0.8}}], "lowest_route_along_[1-10]": {"hops_in_a_repeat": 5, "repeat_A": {"[1-10]": 2.83, "[33-2]": 0.0}, "highest_hop": 2, "migration_barrier_eV": {"r²SCAN": 0.64, "PBEsol": 0.54, "RPBE": 0.46}}, "lowest_route_along_[33-2]": {"hops_in_a_repeat": 2, "repeat_A": {"[1-10]": 1.41, "[33-2]": 4.68}, "highest_hop": 3, "migration_barrier_eV": {"r²SCAN": 0.8, "PBEsol": 0.66, "RPBE": 0.57}}}], "result": {"in the perfect crystal": {"carried_in_r²SCAN_by": "Ga in place of Al, with one Al vacancy", "activation_energy_eV": {"r²SCAN": 1.42, "PBEsol": 1.32, "RPBE": 1.17}}, "along [1-10]": {"carried_in_r²SCAN_by": "Ga in place of Al, with one Al vacancy", "activation_energy_eV": {"r²SCAN": 0.97, "PBEsol": 0.89, "RPBE": 0.77}}, "along [33-2]": {"carried_in_r²SCAN_by": "Ga in place of Al, with one Al vacancy", "activation_energy_eV": {"r²SCAN": 1.38, "PBEsol": 1.25, "RPBE": 1.14}}, "segregation_energy_eV_negative_if_bound": {"r²SCAN": -0.14, "PBEsol": -0.1, "RPBE": -0.1}, "easiest_top_over_the_lowest_state_in_the_perfect_crystal_eV": {"r²SCAN": 0.84, "PBEsol": 0.78, "RPBE": 0.67}, "easiest_direction_less_the_perfect_crystal_eV": {"r²SCAN": -0.44, "PBEsol": -0.43, "RPBE": -0.39}, "agreement": "The methods agree on the sign. In r²SCAN, PBEsol and RPBE the activation energy is lower along the boundary. They span 0.05 eV, or 11% of the largest.", "with_the_segregation_energy_counted": {"about": "That difference plus the segregation energy is the change in the activation energy of the flux of Ga, while it's dilute and in equilibrium with the perfect crystal. A strongly bound one soon fills its sites, and then gains less.", "easiest_direction_less_the_perfect_crystal_eV": {"r²SCAN": -0.58, "PBEsol": -0.54, "RPBE": -0.49}, "agreement": "The methods agree on the sign. In r²SCAN, PBEsol and RPBE that flux has a lower activation energy along the boundary. They span 0.09 eV, or 16% of the largest."}, "log10_rates": {"about": "The common logarithm of (kT/h) exp(−E/kT), per second, with that activation energy as E. The prefactor is assumed, and entropies and correlation are left out, so it may be off by a few powers of ten.", "at_100_C": {"easiest direction": {"r²SCAN": -0.2, "PBEsol": 0.9, "RPBE": 2.5, "spread": 2.7}, "perfect crystal": {"r²SCAN": -6.3, "PBEsol": -4.9, "RPBE": -2.9, "spread": 3.4}}, "at_400_C": {"easiest direction": {"r²SCAN": 5.9, "PBEsol": 6.5, "RPBE": 7.4, "spread": 1.5}, "perfect crystal": {"r²SCAN": 2.5, "PBEsol": 3.3, "RPBE": 4.4, "spread": 1.9}}}}, "structures": {"of": "Ga in place of Al, with one Al vacancy, at the boundary, relaxed in r²SCAN", "cell_A": [[9.8863, 4.6841, 0.0], [0.0, 9.3683, 0.0], [0.0, 0.0, 26.8784]], "boundary_at_z_A": 13.44, "symbols": "Al Al Al Al Al Al Al Al Al Al Al Al Al Al Al Al Al Al Al Al Al Al Al Al Al Al Al Al Al Al Al Al Al Al Al Al Al Al Al Al Al Al Al Al Al Al Al Al Al Al Al Al Al Al Al Al Al Al Al Al Al Al Al Al Al Al Al Al Al Al Al Al Al Al Al Al Al Al Al Al Al Al Al Al Al Al Al Al Al Al Al Al Al Al Al Al Al Al Al Al Al Al Al Al Al Al Al Al Al Al Al Al Al Al Al Al Al Al Al Al Al Al Al Al Al Al Al Al Al Al Al Al Al Al Al Al Al Al Al Al Al Al Al Al Al Al Al Al Al Al Al Al Ga", "lowest_form_A": [[2.12, 2.37, 0.0], [0.71, 0.22, 1.34], [0.71, 0.22, 25.54], [3.53, 7.05, 0.0], [2.12, 4.9, 1.34], [2.12, 4.9, 25.54], [4.94, 11.73, 0.0], [3.53, 9.59, 1.34], [3.53, 9.59, 25.54], [6.36, 7.05, 0.0], [4.94, 4.9, 1.34], [4.94, 4.9, 25.54], [7.77, 11.73, 0.0], [6.36, 9.59, 1.34], [6.36, 9.59, 25.54], [9.18, 7.05, 0.0], [7.77, 4.9, 1.34], [7.77, 4.9, 25.54], [10.59, 11.73, 0.0], [9.18, 9.59, 1.34], [9.18, 9.59, 25.54], [3.53, 2.77, 2.47], [2.12, 0.64, 3.72], [2.12, 3.2, 4.91], [0.7, 1.06, 6.13], [3.54, 3.62, 7.34], [2.12, 1.48, 8.55], [2.11, 4.04, 9.73], [0.7, 1.91, 10.98], [2.12, 2.31, 13.44], [3.56, 4.46, 14.71], [0.71, 1.91, 15.9], [2.14, 4.04, 17.14], [2.13, 1.49, 18.33], [3.54, 3.62, 19.54], [0.71, 1.06, 20.74], [2.12, 3.19, 21.97], [2.12, 0.64, 23.15], [3.53, 2.77, 24.41], [4.94, 7.45, 2.47], [3.53, 5.33, 3.72], [3.53, 7.88, 4.9], [2.12, 5.75, 6.14], [4.94, 8.3, 7.33], [3.53, 6.17, 8.55], [3.54, 8.71, 9.74], [2.11, 6.61, 10.97], [4.94, 9.16, 12.1], [3.54, 7.03, 13.43], [4.96, 9.15, 14.76], [2.14, 6.59, 15.88], [3.54, 8.72, 17.14], [3.54, 6.17, 18.32], [4.95, 8.3, 19.55], [2.12, 5.75, 20.74], [3.53, 7.87, 21.97], [3.53, 5.33, 23.15], [4.94, 7.45, 24.41], [6.36, 12.14, 2.47], [4.94, 10.02, 3.72], [4.94, 12.56, 4.91], [3.53, 10.44, 6.14], [6.36, 12.99, 7.33], [4.94, 10.86, 8.56], [4.97, 13.42, 9.77], [3.53, 11.29, 10.98], [4.97, 11.67, 13.43], [6.37, 13.82, 14.62], [3.54, 11.29, 15.88], [4.96, 13.41, 17.1], [4.95, 10.86, 18.32], [6.36, 12.99, 19.54], [3.54, 10.43, 20.74], [4.95, 12.56, 21.97], [4.94, 10.01, 23.16], [6.36, 12.14, 24.41], [7.77, 7.45, 2.47], [6.36, 5.33, 3.72], [6.35, 7.88, 4.91], [4.94, 5.75, 6.14], [7.76, 8.3, 7.32], [6.36, 6.17, 8.56], [6.35, 8.74, 9.74], [4.97, 6.58, 11.01], [7.78, 9.15, 12.1], [6.36, 7.04, 13.42], [7.79, 9.15, 14.76], [4.96, 6.59, 15.87], [6.37, 8.72, 17.14], [6.36, 6.17, 18.32], [7.78, 8.3, 19.56], [4.95, 5.75, 20.74], [6.36, 7.88, 21.97], [6.36, 5.33, 23.15], [7.77, 7.45, 24.41], [9.18, 12.14, 2.47], [7.76, 10.01, 3.72], [7.77, 12.56, 4.91], [6.35, 10.44, 6.13], [9.17, 12.99, 7.34], [7.77, 10.86, 8.56], [7.74, 13.42, 9.78], [6.36, 11.34, 11.01], [9.13, 13.83, 12.1], [7.77, 11.68, 13.43], [9.19, 13.82, 14.75], [6.37, 11.28, 15.9], [7.77, 13.41, 17.11], [7.78, 10.86, 18.32], [9.18, 12.98, 19.55], [6.36, 10.44, 20.74], [7.77, 12.56, 21.97], [7.77, 10.01, 23.16], [9.18, 12.14, 24.41], [10.59, 7.45, 2.47], [9.18, 5.33, 3.72], [9.18, 7.88, 4.9], [7.76, 5.75, 6.13], [10.59, 8.3, 7.32], [9.17, 6.17, 8.55], [9.17, 8.71, 9.74], [7.74, 6.57, 11.0], [10.61, 9.15, 12.11], [9.19, 7.0, 13.43], [10.62, 9.14, 14.77], [7.78, 6.59, 15.88], [9.19, 8.72, 17.15], [9.18, 6.17, 18.32], [10.6, 8.3, 19.55], [7.77, 5.75, 20.74], [9.18, 7.88, 21.97], [9.18, 5.33, 23.15], [10.59, 7.45, 24.41], [12.0, 12.14, 2.47], [10.59, 10.01, 3.72], [10.59, 12.57, 4.91], [9.18, 10.44, 6.14], [12.0, 12.99, 7.32], [10.59, 10.85, 8.54], [10.59, 13.41, 9.73], [9.18, 11.29, 10.98], [11.98, 13.84, 12.11], [10.6, 11.68, 13.43], [12.01, 13.83, 14.77], [9.2, 11.28, 15.89], [10.61, 13.4, 17.15], [10.6, 10.86, 18.32], [12.01, 12.98, 19.55], [9.19, 10.43, 20.74], [10.6, 12.56, 21.97], [10.59, 10.01, 23.15], [12.01, 12.13, 24.41], [3.6, 4.48, 12.09]], "top_of_the_easiest_route_A": [[2.12, 2.37, 0.0], [0.71, 0.22, 1.34], [0.71, 0.22, 25.54], [3.53, 7.05, 0.0], [2.12, 4.9, 1.34], [2.12, 4.9, 25.54], [4.94, 11.73, 0.0], [3.53, 9.59, 1.34], [3.53, 9.59, 25.54], [6.36, 7.05, 0.0], [4.94, 4.9, 1.34], [4.94, 4.9, 25.54], [7.77, 11.73, 0.0], [6.36, 9.59, 1.34], [6.36, 9.59, 25.54], [9.18, 7.05, 0.0], [7.77, 4.9, 1.34], [7.77, 4.9, 25.54], [10.59, 11.73, 0.0], [9.18, 9.59, 1.34], [9.18, 9.59, 25.54], [3.53, 2.77, 2.47], [2.12, 0.64, 3.72], [2.12, 3.19, 4.91], [0.7, 1.06, 6.14], [3.54, 3.62, 7.34], [2.12, 1.48, 8.55], [2.11, 4.04, 9.73], [0.69, 1.91, 10.99], [2.13, 2.32, 13.44], [3.65, 4.45, 14.73], [0.71, 1.91, 15.89], [2.14, 4.04, 17.14], [2.14, 1.49, 18.32], [3.55, 3.62, 19.53], [0.72, 1.06, 20.74], [2.13, 3.19, 21.97], [2.12, 0.64, 23.15], [3.53, 2.77, 24.41], [4.94, 7.45, 2.47], [3.53, 5.33, 3.72], [3.53, 7.88, 4.91], [2.12, 5.75, 6.14], [4.94, 8.3, 7.33], [3.53, 6.17, 8.56], [3.54, 8.71, 9.74], [2.12, 6.6, 10.98], [4.92, 9.17, 12.1], [3.54, 7.04, 13.44], [4.95, 9.17, 14.79], [2.15, 6.59, 15.88], [3.56, 8.71, 17.14], [3.55, 6.17, 18.32], [4.96, 8.3, 19.55], [2.13, 5.75, 20.74], [3.54, 7.88, 21.97], [3.53, 5.33, 23.15], [4.95, 7.45, 24.41], [6.36, 12.14, 2.47], [4.94, 10.01, 3.72], [4.94, 12.56, 4.9], [3.53, 10.43, 6.14], [6.36, 12.98, 7.32], [4.94, 10.85, 8.56], [4.97, 13.41, 9.76], [3.53, 11.29, 10.98], [6.45, 13.93, 13.38], [4.96, 11.62, 13.44], [3.54, 11.3, 15.89], [4.98, 13.42, 17.11], [4.96, 10.86, 18.32], [6.37, 12.98, 19.55], [3.54, 10.43, 20.74], [4.95, 12.56, 21.97], [4.94, 10.01, 23.16], [6.36, 12.14, 24.41], [7.77, 7.46, 2.47], [6.35, 5.33, 3.72], [6.35, 7.88, 4.91], [4.94, 5.75, 6.14], [7.76, 8.3, 7.33], [6.36, 6.17, 8.57], [6.35, 8.73, 9.74], [4.97, 6.58, 11.02], [7.79, 9.14, 12.09], [6.36, 7.19, 13.44], [7.82, 9.15, 14.79], [4.99, 6.56, 15.85], [6.38, 8.74, 17.13], [6.37, 6.18, 18.31], [7.78, 8.3, 19.55], [4.95, 5.75, 20.74], [6.36, 7.88, 21.97], [6.36, 5.33, 23.15], [7.77, 7.45, 24.41], [9.18, 12.14, 2.47], [7.76, 10.01, 3.72], [7.77, 12.56, 4.91], [6.35, 10.43, 6.13], [9.17, 12.99, 7.34], [7.76, 10.85, 8.56], [7.74, 13.41, 9.77], [6.36, 11.34, 11.0], [9.12, 13.8, 12.11], [7.82, 11.58, 13.44], [9.12, 13.81, 14.76], [6.38, 11.35, 15.87], [7.76, 13.41, 17.11], [7.79, 10.85, 18.32], [9.19, 12.98, 19.54], [6.37, 10.43, 20.74], [7.78, 12.56, 21.97], [7.77, 10.01, 23.15], [9.18, 12.14, 24.41], [10.59, 7.45, 2.47], [9.18, 5.33, 3.72], [9.18, 7.88, 4.9], [7.77, 5.75, 6.14], [10.59, 8.3, 7.32], [9.17, 6.17, 8.56], [9.17, 8.7, 9.74], [7.73, 6.54, 11.03], [10.61, 9.15, 12.11], [9.19, 6.99, 13.44], [10.65, 9.14, 14.77], [7.75, 6.56, 15.86], [9.2, 8.71, 17.14], [9.19, 6.17, 18.32], [10.61, 8.3, 19.55], [7.78, 5.75, 20.74], [9.19, 7.88, 21.97], [9.18, 5.33, 23.15], [10.6, 7.45, 24.41], [12.0, 12.14, 2.47], [10.59, 10.01, 3.72], [10.59, 12.57, 4.91], [9.18, 10.43, 6.14], [12.0, 12.98, 7.32], [10.59, 10.85, 8.54], [10.59, 13.41, 9.73], [9.19, 11.28, 10.97], [11.98, 13.84, 12.1], [10.61, 11.69, 13.43], [12.0, 13.84, 14.77], [9.21, 11.28, 15.9], [10.62, 13.4, 17.14], [10.61, 10.85, 18.33], [12.02, 12.98, 19.55], [9.19, 10.43, 20.74], [10.6, 12.56, 21.97], [10.6, 10.01, 23.15], [12.01, 12.14, 24.41], [3.62, 4.47, 12.1]]}, "notes_on_the_results": {"doubts": ["For Ga as an interstitial, or on a site beside an interstitial Al atom, at the boundary: its highest hop along [1-10] moves 5 atoms at once, by 7.6 Å in all, in a cell only 9.4 Å wide, so its barrier may depend on that width."]}, "run_times": ["search for forms and paths on the learned potential PET-MAD, 26 runs (107 to 155 atoms): 2 to 1,800 s each on 8 vCPUs (AMD EPYC, Intel Xeon).", "search for forms and paths on the learned potential PET-MAD, 2 runs (153 to 155 atoms): 532 to 7,459 s each on 16 vCPUs (AMD EPYC, Intel Xeon).", "force constants on the learned potential PET-MAD, from which DFT's optimiser starts, 24 runs (153 to 155 atoms): 42 to 148 s each on 8 vCPUs (AMD EPYC, Intel Xeon).", "r²SCAN relaxations of forms, paths and saddles in the DFT code, 30 runs (153 to 155 atoms): 8 to 277 s each on one H100.", "r²SCAN single point, with a search for lower electronic states, in the DFT code, 25 runs (107 to 155 atoms): 13 to 27 s each on one H100.", "PBEsol stresses of the perfect crystal, for its lattice, in the DFT code (1 atoms): 4 s on 16 vCPUs (AMD EPYC).", "PBEsol single point, with a search for lower electronic states, in the DFT code, 11 runs (107 to 155 atoms): 11 to 20 s each on one H100.", "RPBE stresses of the perfect crystal, for its lattice, in the DFT code (1 atoms): 4 s on 16 vCPUs (AMD EPYC).", "RPBE single point, with a search for lower electronic states, in the DFT code, 10 runs (153 to 155 atoms): 13 to 17 s each on one H100.", "PBEsol single point, with a search for lower electronic states, in the DFT code (154 atoms): 78 s on 16 vCPUs (AMD EPYC).", "RPBE single point, with a search for lower electronic states, in the DFT code (154 atoms): 84 s on 16 vCPUs (AMD EPYC).", "r²SCAN relaxations of forms, paths and saddles in the DFT code, 6 runs (107 to 108 atoms): 83 to 190 s each on 8 vCPUs (AMD EPYC).", "r²SCAN single point, with a search for lower electronic states, in the DFT code, 5 runs (107 to 108 atoms): 12 to 23 s each on one H200.", "PBEsol single point, with a search for lower electronic states, in the DFT code, 2 runs (107 to 108 atoms): 13 to 15 s each on one H200.", "RPBE single point, with a search for lower electronic states, in the DFT code, 3 runs (107 to 108 atoms): 10 to 16 s each on one H200.", "r²SCAN single point, with a search for lower electronic states, in the DFT code (108 atoms): 119 s on 8 vCPUs (AMD EPYC).", "PBEsol single point, with a search for lower electronic states, in the DFT code (108 atoms): 39 s on 8 vCPUs (AMD EPYC).", "RPBE single point, with a search for lower electronic states, in the DFT code (108 atoms): 50 s on 8 vCPUs (AMD EPYC)."]}